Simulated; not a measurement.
{"formula": "AsS5F", "space_group": "P1", "property": "lattice thermal conductivity", "of": {"temperature_K": 300}, "method": {"name": "harmonic phonons by finite displacements in r²SCAN+rVV10", "program": "Our DFT code for the forces and phonopy 4.13 for the interpolation, with our own scripts for the force constants and sums", "known_error": "In our tests of r²SCAN, 11 of 136 crystals with a measured structure had an imaginary mode, and in 7 crystals whose lowest mode was at 20i to 73i cm⁻¹, VASP's lay within 9 cm⁻¹ of it."}, "notes": ["Wavevectors q are in the reciprocal axes of the conventional cell.", "The remaining notes are on the crystal's structure and ground state.", "The gap in r²SCAN+rVV10 is typically 20 to 30% too narrow, by our tests."], "caution": "Some of these results are doubtful; see the notes after them.", "structure": {"cell": {"a": 4.471, "b": 4.631, "c": 8.088, "alpha": 104.14, "beta": 88.26, "gamma": 100.81}, "sites": [["As", "1a", 0, 0, 0], ["S", "1a", 0.0301, 0.2191, 0.7771], ["S", "1a", 0.0584, 0.71, 0.3356], ["S", "1a", 0.3819, 0.7096, 0.5149], ["S", "1a", 0.6662, 0.4283, 0.3858], ["S", "1a", 0.7462, 0.5144, 0.869], ["F", "1a", 0.375, 0.9183, -0.0148]], "relaxed_in": "r²SCAN+rVV10", "starting_structure": "a calculated one from the Alexandria database"}, "values": {"conductivity_W_per_m_K": null}, "ground_state": {"method": "r²SCAN+rVV10", "program": "our DFT code", "energy_above_hull_meV_per_atom": 101, "magnetic_order": "none"}, "notes_on_the_results": {"notes": ["No conductivity was calculated, since the Boltzmann equation needs every phonon to be real.", "There are imaginary modes at 1 of the 8 wavevectors that were calculated. The lowest calculated mode is 33i cm⁻¹ at q = (0, 1/2, 0). It has 90% of its kinetic energy on S. S moves furthest. So the crystal would distort at 0 K, unless zero-point motion prevents it. Heat can make such a structure stable, which harmonic phonons can't show."]}, "run_times": {"this_property": ["Our DFT code, r²SCAN+rVV10 single point, 190 runs: from 4 s (7 atoms, 192 k-points) to 28 s (14 atoms, 96 k-points) on 16 vCPUs, summing to 48 min.", "Our DFT code, r²SCAN DFPT permittivity and Born charges with their ground state (7 atoms, 168 k-points, further k-points of its own for the field's response): 42 s on 16 vCPUs (Intel Xeon).", "phonopy, phonon spectrum and thermal properties from given force constants (7 atoms): 2 s on 4 vCPUs (AMD EPYC).", "phonopy, phonon density of states from given force constants (7 atoms): 2 s on 4 vCPUs (AMD EPYC).", "Together these used 13 vCPU-hours."]}}